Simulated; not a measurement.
{"material": "amorphous SiO₂/largely crystalline HfO₂ with an oxide layer of 75% Ga and 25% Sc", "family": "dipole layers between amorphous silica and largely crystalline hafnia", "design": {"dopant": "Sc", "codopant": "Ga", "share": 75}, "added_cations_1e14_per_cm2": {"Ga": 5.44, "Sc": 1.81}, "method": "Learned potentials made this structure. NEP89 quenched the two films, and PET-MAD relaxed them, and then, with every mass set to 25 u, melted the middle of the stack at 5000 K, held it at 3200 K for 4.5 ps, cooled it to 1400 K in 9 ps and then to 100 K, and relaxed it. r²SCAN at 500 eV (PAW, Γ point, dipole correction) then relaxed it for up to 12 steps, towards 0.12 eV/Å. Atoms tagged 0 stayed where the potentials put them, and those tagged 2 moved as one body. The undoped stacks' and crystalline oxides' values were calculated beforehand in the DFT code, with the same PAW files. A threshold shift is the vacuum step of a blank, which is the same stack with a layer of HfO₂, less this stack's.", "check_against_measurements": "This method missed its check: for six elements, differences between mean shifts were 0.32 V off, where 0.25 was allowed and predicting no change gives 0.44. That supports a large change's direction, and not its size. The other quantities are unchecked. No measured shift was compared for Ga. Measured with Sc alone, in other stacks: −0.05 V for a whole film of its oxide, with fixed charge taken out (Adachi et al., ECS Transactions 11(4), 157, 2007).", "limits": "There is no silicon channel, gate metal or fixed charge, and the layer was put at the interface by hand. The potentials have no explicit long-range electrostatics. PET-MAD's energies favour large dipoles more than r²SCAN's do, so it probably exaggerates differences between layers. The slab's free faces can set its gap. The melt's height is fixed by an assumed volume for each oxide, which the added thickness mostly repeats.", "note": "This is one small glass. Its step scatters from glass to glass by 0.6 to 1.2 V, depending on the layer, so only the mean of many is a prediction. A state's shares are as the DFT code divides it among the atoms, and another division would give other shares.", "zero_of_the_shifts": "The blank only adds HfO₂ to HfO₂, which should shift nothing, yet its vacuum step lies 0.26 ± 0.05 V from that of the stack with no layer, for an unknown cause. So the zero of these shifts is unsure by about that much, and those from the blank were mostly more negative than the measured ones.", "threshold_shift_of_all_cells_V": {"mean": 0.043, "standard_error": 0.068, "cells": 127, "mean_from_the_stack_with_no_layer": 0.308}, "r2SCAN": {"vacuum_step_hafnia_less_silica_eV": -1.492, "slab_gap_eV": 4.034, "highest_filled_state_shares": {"Si": 0.02, "O": 0.96, "Hf": 0.01, "Ga": 0.01, "Sc": 0.0}, "lowest_empty_state_shares": {"Si": 0.03, "O": 0.56, "Hf": 0.14, "Ga": 0.27, "Sc": 0.01}, "threshold_shift_V": -0.114, "largest_force_left_eV_per_angstrom": 1.157, "dopants": {"Ga": {"effective_coordination_number": 4.44, "oxygen_bond_angstrom": 1.904, "share_of_its_oxygens_on_Si": 0.27, "share_of_its_oxygens_on_Hf": 0.82}, "Sc": {"effective_coordination_number": 5.33, "oxygen_bond_angstrom": 2.07, "share_of_its_oxygens_on_Si": 0.17, "share_of_its_oxygens_on_Hf": 1.0}}, "Si_O_Si_bridges": 42, "oxygens_on_one_Si": 12, "O_O_bonds": 0}, "structure_from_the_learned_potentials": {"cell_angstrom": [10.5, 10.5, 29.0], "elements": "Si Si O O Si O O Si O Si Si Si O O O O Si Si O O O O Si O O O O O Si O Si O O O O O Si O Si O Si O O O O O O O O O Si O Si Si Si Si O Si O O O O O Si Si O O O O O O Si O Hf O Hf O O O O O O O O O Hf O Hf Hf O O O O O O Hf Hf O Hf Hf O O O O O O Hf Hf O Hf Hf Hf O O Hf O Hf O O Hf O Hf O O Hf Hf O Hf O O O O O O Hf O O O O Hf O Hf O O O Ga O Ga O Ga O O Sc Ga O O O O O Ga O Sc O Ga", "tags": "01100001000110100010110101011010010101101011100000010111000111101101010122212111112121121221121211112112222111212221222222221211222111221122111111111111111111111111", "positions_angstrom": [[4.136, 7.156, 6.514], [5.152, 2.082, 14.529], [7.538, 3.312, 11.477], [8.192, 3.64, 8.832], [0.783, 10.255, 6.166], [3.46, 0.611, 9.198], [5.888, 6.121, 8.733], [5.963, 7.764, 11.833], [10.328, 5.417, 8.111], [1.398, 2.364, 6.659], [1.23, 7.497, 6.085], [6.814, 7.056, 14.672], [5.513, 2.827, 13.143], [1.045, 3.868, 6.235], [2.806, 2.837, 10.414], [9.166, 0.664, 9.031], [3.33, 0.616, 7.591], [4.938, 7.411, 9.129], [6.207, 6.766, 13.184], [4.761, 0.127, 7.051], [2.595, 1.682, 17.732], [9.255, 5.566, 17.74], [5.347, 4.935, 7.71], [3.242, 0.65, 11.911], [4.253, 4.158, 8.62], [5.939, 9.255, 12.411], [7.31, 9.97, 7.267], [1.115, 6.858, 10.278], [8.7, 6.878, 10.708], [4.71, 5.647, 6.395], [8.645, 3.75, 10.362], [0.608, 2.029, 8.04], [0.932, 1.259, 5.53], [1.086, 0.853, 10.303], [3.703, 7.352, 8.073], [4.955, 4.469, 11.205], [5.804, 9.42, 7.335], [5.361, 2.286, 10.407], [8.821, 5.109, 16.23], [8.168, 1.87, 6.885], [10.433, 1.594, 9.458], [9.794, 10.191, 6.762], [7.369, 8.595, 14.772], [6.102, 0.82, 14.689], [0.857, 9.19, 11.86], [0.265, 6.257, 5.642], [1.03, 7.616, 7.714], [5.348, 8.243, 6.267], [2.071, 10.156, 7.184], [5.714, 8.797, 8.839], [7.937, 3.423, 7.259], [9.947, 2.798, 10.439], [8.584, 0.428, 7.509], [2.658, 1.195, 10.489], [4.246, 3.484, 10.072], [0.699, 7.596, 11.711], [6.418, 3.913, 7.082], [10.377, 4.962, 6.548], [2.784, 7.264, 5.657], [4.725, 7.436, 10.776], [9.598, 7.352, 11.964], [8.92, 5.28, 10.704], [2.82, 9.548, 14.132], [0.256, 6.779, 8.879], [2.611, 0.477, 13.402], [8.214, 6.317, 15.283], [2.973, 2.084, 6.961], [9.326, 7.446, 9.315], [0.846, 8.879, 5.315], [1.502, 6.919, 12.954], [8.918, 4.305, 6.304], [5.95, 3.207, 11.643], [3.604, 0.254, 23.621], [10.224, 7.252, 22.158], [6.09, 2.003, 21.858], [8.309, 5.519, 19.575], [6.088, 5.502, 21.865], [4.216, 5.373, 17.734], [7.841, 1.876, 17.71], [2.267, 0.31, 19.812], [6.748, 5.404, 18.169], [10.066, 9.201, 17.898], [0.839, 9.0, 21.865], [1.419, 5.35, 17.991], [0.837, 5.503, 21.871], [9.31, 2.026, 16.278], [0.702, 1.237, 16.119], [2.311, 2.003, 23.25], [3.606, 2.022, 19.53], [8.853, 3.751, 23.626], [8.814, 2.008, 21.662], [1.095, 0.99, 13.416], [10.399, 9.011, 14.491], [3.566, 2.01, 21.666], [4.712, 0.237, 20.099], [10.224, 3.752, 22.155], [1.029, 0.297, 18.272], [4.704, 3.793, 19.969], [1.65, 8.004, 14.565], [8.726, 1.909, 19.573], [6.089, 9.001, 21.862], [7.499, 0.136, 19.556], [9.871, 3.909, 20.051], [3.565, 9.0, 21.669], [3.602, 3.752, 23.624], [8.811, 5.501, 21.669], [2.31, 5.501, 23.254], [3.418, 8.966, 19.521], [0.388, 7.198, 16.187], [8.641, 8.891, 19.451], [2.31, 9.001, 23.253], [9.071, 8.783, 16.076], [8.853, 0.255, 23.616], [8.851, 7.252, 23.628], [7.559, 9.001, 23.25], [9.935, 7.236, 19.876], [10.227, 0.253, 22.149], [6.412, 3.751, 23.675], [3.561, 5.501, 21.668], [7.561, 2.003, 23.246], [3.601, 7.251, 23.623], [4.977, 0.253, 22.151], [6.414, 0.254, 23.675], [1.161, 3.751, 23.681], [3.327, 5.449, 19.568], [7.559, 5.501, 23.253], [10.182, 4.359, 15.66], [6.462, 3.415, 17.842], [1.164, 0.253, 23.676], [1.161, 7.254, 23.685], [6.411, 7.253, 23.678], [3.486, 1.573, 14.49], [10.05, 0.277, 19.923], [10.291, 2.297, 18.156], [4.973, 3.752, 22.15], [8.813, 8.998, 21.667], [7.454, 3.537, 19.614], [2.46, 3.944, 15.723], [0.839, 2.004, 21.862], [4.974, 7.25, 22.152], [2.247, 7.21, 19.667], [4.206, 5.166, 15.849], [7.375, 7.31, 19.841], [2.239, 3.616, 19.721], [5.156, 3.272, 15.693], [1.215, 5.366, 16.096], [2.078, 9.082, 17.931], [10.288, 10.221, 12.998], [7.862, 3.782, 16.212], [2.293, 2.144, 15.966], [4.698, 7.157, 19.917], [4.988, 9.126, 18.137], [0.786, 7.411, 18.299], [5.906, 0.147, 18.652], [7.69, 8.419, 17.607], [5.237, 1.826, 18.183], [7.229, 7.416, 10.891], [2.709, 6.438, 15.427], [5.667, 6.597, 15.724], [0.693, 3.858, 18.812], [8.77, 0.217, 15.917], [6.029, 7.294, 18.254], [8.591, 0.271, 12.941], [7.042, 10.129, 13.587]]}, "structure_after_r2SCAN": {"cell_angstrom": [10.5, 10.5, 29.0], "elements": "Si Si O O Si O O Si O Si Si Si O O O O Si Si O O O O Si O O O O O Si O Si O O O O O Si O Si O Si O O O O O O O O O Si O Si Si Si Si O Si O O O O O Si Si O O O O O O Si O Hf O Hf O O O O O O O O O Hf O Hf Hf O O O O O O Hf Hf O Hf Hf O O O O O O Hf Hf O Hf Hf Hf O O Hf O Hf O O Hf O Hf O O Hf Hf O Hf O O O O O O Hf O O O O Hf O Hf O O O Ga O Ga O Ga O O Sc Ga O O O O O Ga O Sc O Ga", "tags": "01100001000110100010110101011010010101101011100000010111000111101101010122212111112121121221121211112112222111212221222222221211222111221122111111111111111111111111", "positions_angstrom": [[4.136, 7.156, 6.514], [5.283, 1.576, 14.297], [7.64, 3.105, 11.429], [8.192, 3.64, 8.832], [0.783, 10.255, 6.166], [3.46, 0.611, 9.198], [5.888, 6.121, 8.733], [5.857, 7.562, 11.745], [10.328, 5.417, 8.111], [1.398, 2.364, 6.659], [1.23, 7.497, 6.085], [6.571, 6.416, 14.345], [5.639, 2.212, 12.864], [1.045, 3.868, 6.235], [2.913, 2.717, 10.516], [9.166, 0.664, 9.031], [3.33, 0.616, 7.591], [4.938, 7.411, 9.129], [5.919, 6.359, 12.871], [4.761, 0.127, 7.051], [1.651, 1.401, 17.203], [9.075, 4.871, 17.151], [5.347, 4.935, 7.71], [3.347, 0.277, 11.734], [4.253, 4.158, 8.62], [5.867, 9.037, 12.405], [7.31, 9.97, 7.267], [1.069, 6.886, 10.298], [8.673, 6.841, 10.692], [4.71, 5.647, 6.395], [8.686, 3.717, 10.347], [0.608, 2.029, 8.04], [0.932, 1.259, 5.53], [1.086, 0.824, 10.313], [3.703, 7.352, 8.073], [5.042, 4.196, 11.258], [5.804, 9.42, 7.335], [5.496, 2.184, 10.119], [8.612, 4.273, 15.693], [8.168, 1.87, 6.885], [10.45, 1.576, 9.452], [9.794, 10.191, 6.762], [7.26, 7.906, 14.39], [6.452, 0.52, 14.586], [0.786, 9.175, 11.929], [0.265, 6.257, 5.642], [1.03, 7.616, 7.714], [5.348, 8.243, 6.267], [2.071, 10.156, 7.184], [5.714, 8.797, 8.839], [7.937, 3.423, 7.259], [10.023, 2.822, 10.4], [8.584, 0.428, 7.509], [2.667, 1.089, 10.493], [4.319, 3.363, 10.02], [0.665, 7.563, 11.785], [6.418, 3.913, 7.082], [10.377, 4.962, 6.548], [2.784, 7.264, 5.657], [4.605, 7.366, 10.718], [9.536, 7.341, 11.958], [8.855, 5.238, 10.76], [2.903, 9.035, 13.967], [0.256, 6.779, 8.879], [2.937, -0.039, 13.255], [7.91, 5.554, 14.823], [2.973, 2.084, 6.961], [9.292, 7.396, 9.297], [0.846, 8.879, 5.315], [1.447, 6.834, 12.974], [8.918, 4.305, 6.304], [6.058, 2.897, 11.486], [3.291, -0.623, 22.958], [9.911, 6.374, 21.494], [5.777, 1.125, 21.194], [8.081, 4.654, 18.956], [5.775, 4.624, 21.201], [3.999, 4.36, 17.194], [6.915, 0.99, 17.298], [1.88, -0.597, 18.888], [6.525, 4.628, 17.577], [9.858, 8.122, 17.509], [0.526, 8.123, 21.202], [1.178, 4.329, 17.387], [0.524, 4.625, 21.207], [8.482, 0.986, 15.657], [0.034, 0.498, 15.477], [1.998, 1.125, 22.586], [3.079, 1.154, 18.879], [8.54, 2.873, 22.962], [8.5, 1.13, 20.998], [1.49, 0.722, 13.448], [10.431, 8.551, 14.556], [3.253, 1.132, 21.002], [4.344, -0.59, 19.417], [9.911, 2.875, 21.491], [0.433, -0.565, 17.488], [4.449, 2.878, 19.235], [1.715, 7.63, 14.801], [8.221, 1.028, 18.95], [5.776, 8.124, 21.199], [7.089, -0.814, 18.987], [9.655, 3.001, 19.355], [3.252, 8.123, 21.005], [3.289, 2.874, 22.96], [8.498, 4.624, 21.006], [1.997, 4.623, 22.591], [3.137, 8.183, 18.72], [0.144, 6.336, 15.679], [8.274, 8.014, 18.909], [1.997, 8.123, 22.589], [8.895, 7.709, 15.695], [8.54, -0.623, 22.952], [8.538, 6.374, 22.964], [7.246, 8.123, 22.587], [9.609, 6.29, 19.346], [9.914, -0.625, 21.485], [6.098, 2.873, 23.012], [3.248, 4.624, 21.004], [7.248, 1.125, 22.582], [3.288, 6.374, 22.959], [4.664, -0.625, 21.488], [6.101, -0.624, 23.012], [0.848, 2.873, 23.018], [2.917, 4.607, 18.931], [7.246, 4.623, 22.589], [9.951, 3.754, 14.926], [5.777, 2.741, 17.594], [0.851, -0.624, 23.012], [0.848, 6.376, 23.022], [6.098, 6.375, 23.014], [3.795, 0.917, 14.303], [9.683, -0.552, 19.254], [9.563, 1.362, 17.479], [4.66, 2.874, 21.487], [8.5, 8.121, 21.004], [7.14, 2.772, 19.128], [2.265, 3.249, 14.987], [0.526, 1.126, 21.199], [4.661, 6.372, 21.488], [1.953, 6.441, 18.87], [3.98, 4.478, 15.309], [7.057, 6.423, 19.357], [1.918, 2.832, 19.313], [5.17, 2.796, 15.352], [0.981, 4.607, 15.463], [1.815, 8.349, 16.84], [10.453, 9.978, 13.391], [7.701, 2.954, 15.845], [1.574, 1.538, 15.206], [4.342, 6.321, 19.264], [4.758, 8.345, 17.476], [0.347, 6.306, 17.758], [5.577, -0.478, 17.898], [7.468, 7.358, 17.099], [4.426, 0.986, 17.412], [7.177, 7.354, 10.842], [2.514, 5.767, 15.183], [5.378, 5.998, 15.35], [0.488, 2.673, 18.074], [8.349, -0.884, 16.043], [5.756, 6.47, 17.751], [8.709, 0.072, 13.348], [7.125, 9.611, 13.569]]}, "run_times": ["melt and quench of 2 cells with the learned potential PET-MAD, 64 runs (164 atoms): 2,055 to 5,384 s each on 4 vCPUs (AMD EPYC, Intel Xeon).", "r²SCAN relaxation, 128 runs (164 atoms): 103 to 858 s each on 16 vCPUs (AMD EPYC, Intel Xeon).", "HSE06 single point, 4 runs (164 atoms): 388 to 704 s each on 16 vCPUs (AMD EPYC, Intel Xeon)."]}